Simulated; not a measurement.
{"formula": "NiPt14Sb", "space_group": "Cmmm", "property": "relaxed structure and formation energy", "method": {"name": "r²SCAN", "program": "our DFT code", "known_error": "On magnetic metals in our tests, it missed measured formation enthalpies by 0.08 eV per atom and volumes by 2% on average. Its competing phases and elements may have used any of our builds. Put on one zero, their energies agreed within 0.13 meV per atom in nine of ten, but about one magnetic run in fifty ended in another state."}, "notes": ["A learned potential took the relaxation's first steps, and DFT finished it. No distortion of lower symmetry was looked for, except any that an order of spins or orbitals brings, so the crystal may be unstable against one.", "The values with spin–orbit coupling rest on a further run, with no atom moved and the spins started along c. All the others leave it out. In our tests on six compounds, our DFT code and VASP differed by 0.01 eV per atom on average in the coupling's effect on the formation energy.", "The hull is built from a list of measured and predicted phases of these elements, in the same method. Most of those were relaxed by a learned potential and then loosely by DFT, which in a few left the potential's cell as it was.", "In our tests the cohesive energies of 22 transition metals missed by 0.4 eV per atom on average, and a compound carries its elements' errors in proportion.", "The states at the Fermi level are averaged over about 0.1 eV.", "A label such as Pt1 counts that element's sites, in the structure's order.", "The formation energy is relative to ferromagnetic fcc Ni, fcc Pt and rhombohedral Sb.", "Our list of phases has no other structure of this formula, so none was compared.", "r²SCAN can give a metal moments that are too large, or that the real one lacks, and can choose the wrong order."], "structure": {"cell": {"a": 5.457, "b": 9.554, "c": 9.533}, "sites": [["Ni", "2a", 0, 0, 0], ["Pt", "2c", 0.5, 0, 0.5], ["Pt", "2d", 0, 0, 0.5], ["Pt", "4e", 0.25, 0.25, 0], ["Pt", "4f", 0.25, 0.25, 0.5], ["Pt", "8n", 0, 0.2477, 0.251], ["Pt", "8o", 0.2481, 0, 0.2423], ["Sb", "2b", 0.5, 0, 0]], "relaxed_in": "r²SCAN", "before_relaxation": {"source": "a calculated one from the Alexandria database", "space_group": "Cmmm", "cell": {"a": 5.515, "b": 9.628, "c": 9.611}, "sites": [["Ni", "2a", 0, 0, 0], ["Pt", "2c", 0.5, 0, 0.5], ["Pt", "2d", 0, 0, 0.5], ["Pt", "4e", 0.25, 0.25, 0], ["Pt", "4f", 0.25, 0.25, 0.5], ["Pt", "8n", 0, 0.2475, 0.2508], ["Pt", "8o", 0.2488, 0, 0.244], ["Sb", "2b", 0.5, 0, 0]]}}, "values": {"formation_energy_eV_per_atom": -0.058, "energy_above_hull_meV_per_atom": 34, "cohesive_energy_eV_per_atom": 5.48, "band_gap_eV": 0.0, "states_at_fermi_level_per_eV_per_atom": 0.84, "unenhanced_sommerfeld_coefficient_mJ_per_K2_per_mol_of_atoms": 1.99, "density_g_per_cm3": 19.46, "volume_Å3_per_atom": 15.53, "magnetic_order": "antiferromagnetic", "kind_of_order_is_decided_in_this_method": true, "net_moment_μB_per_formula_unit": 0.0, "formation_energy_with_spin_orbit_eV_per_atom": -0.037, "band_gap_with_spin_orbit_eV": 0.0, "states_at_fermi_level_with_spin_orbit_per_eV_per_atom": 0.88, "dimensions_of_bonding": 3, "is_polar": false, "nearest_neighbours_Å": {"Ni–Pt": 2.68, "Pt–Sb": 2.69, "Pt–Pt": 2.71}, "neighbours": {"Ni": "8 Pt (4 at 2.68 and 4 at 2.75 Å) and 2 Sb at 2.73 Å", "Pt1 and Pt2": "10 Pt at 2.73 to 2.81 Å", "Pt3": "6 Pt (2 at 2.73 and 4 at 2.75 Å), 2 Ni at 2.75 Å and 2 Sb at 2.75 Å", "Pt4 and Pt5": "10 Pt at 2.73 to 2.78 Å", "Pt6": "1 Ni at 2.68 Å, 1 Sb at 2.69 Å and 8 Pt at 2.71 to 2.81 Å", "Sb": "8 Pt (4 at 2.69 and 4 at 2.75 Å) and 2 Ni at 2.73 Å"}, "lowest_mixture_of_other_formulas": [{"formula": "Pt", "share_of_atoms": 0.406}, {"formula": "NiPt5", "space_group": "Cmmm", "share_of_atoms": 0.375, "formation_energy_eV_per_atom": -0.07, "structure_is_from": "Alexandria"}, {"formula": "Pt5Sb2", "space_group": "Cmcm", "share_of_atoms": 0.219, "formation_energy_eV_per_atom": -0.302, "structure_is_by_analogy": true}], "energy_above_that_mixture_meV_per_atom": 34}, "run_times": {"relaxation_and_ground_state": ["The learned potential PET-OMat, first guess at the structure, which DFT may not use (16 atoms): 8 s on 4 vCPUs (AMD EPYC).", "Our DFT code, r²SCAN single point, 2 runs (16 atoms): 27 s (180 k-points, light settings) and 33 s (48 k-points, spin-polarised) on 4 vCPUs (Intel Xeon).", "Our DFT code, r²SCAN single point, 10 runs (spin-polarised): from 21 s (16 atoms, 180 k-points, light settings) to 3.5 min (32 atoms, 432 k-points) on 16 vCPUs (Intel Xeon), summing to 13 min.", "Our DFT code, r²SCAN relaxation, 2 runs (spin-polarised, 4 steps): 40 s (16 atoms, 180 k-points) and 4.4 min (32 atoms, 432 k-points) on 16 vCPUs (Intel Xeon).", "Our DFT code, r²SCAN single point with band energies (32 atoms, 432 k-points, bands at 102 k-points, spin-polarised): 5.1 min on 16 vCPUs (Intel Xeon).", "Our DFT code, r²SCAN single point with density of states (32 atoms, 54 k-points, 432-point k-mesh for the density of states, spin-polarised): 2.2 min on 16 vCPUs (Intel Xeon).", "Our DFT code, r²SCAN+SOC single point with density of states (32 atoms, 54 k-points, 432-point k-mesh for the density of states): 13 min on 16 vCPUs (Intel Xeon).", "Together these used 10 vCPU-hours."]}}